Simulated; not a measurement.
{"film": "amorphous In–Hf oxide (In:Hf = 5:1)", "defect": "an oxygen vacancy", "series": "Oxygen vacancies in amorphous In–Hf oxide (In:Hf = 5:1), from site to site", "method": "Plane-wave PAW DFT in our DFT code, at the one k-point (¼, ¼, ¼) and at the film's own fixed lattice. r²SCAN found the structures, with the middle of a smooth cutoff at 330 eV in the searches and then at 540 eV. HSE06, DD-PBE0 and HISS are single points at those structures, at 510 eV. DD-PBE0 has 1/ε∞ = 0.243 of exact exchange, by the film's calculated ε∞, and HISS is a double range-separated hybrid. An even number of electrons was relaxed without spin, and then tested for a lower magnetic state in r²SCAN, but in the hybrids only at saddles with a narrow gap. \"HSE06, relaxed\" is no single point, but has each structure converged again in HSE06. At each charge DFT relaxed starting structures about the site, and for a full shell that stayed there a learned potential proposed more. The lowest form at the site was taken, which needn't be the lowest in the cell. Where hops were searched, it then settled, step by step, into any lower minimum that it reaches with its electrons kept, either over less than 0.2 eV or, if that minimum is no hop away, by a way no higher than its lowest hop. Values are for the settled form unless they say otherwise. A vacancy lies at that O site of the perfect film which is left over when all O are matched to those by the least movement, so it can move while trapped electrons stay on some of the same metals. An ionised one often settles at another site, and its main level then includes that move. Annealing, which wasn't done, would let an ionised one find lower sites and the glass close up further about it, and so raise its levels. Where no other start held two electrons, some moved metals or an O by 1 to 3 Å to make room for them, and how fast such a form arises is unknown. A formation energy has the Fermi level at the conduction edge, counts O from ½O₂ and H from ½H₂ at rest, and has Kumagai and Oba's correction for a charge's images. A level (q/q′) is the Fermi level at which those charges tie. Levels are counted from the same method's conduction edge in the perfect cell, with its atoms at rest, so a negative one is in the gap and a positive one in the band. That edge is at Γ, from a 2×2×2 mesh. Electrons that spread over more than a quarter of the atoms are the band's, and give no value. Atoms' shares and charges, lengths and harmonic wavenumbers are r²SCAN's. A free energy adds the ideal gas and three modes for each atom that comes or goes, and no other change in the film's vibrations or edges. To see whether the glass itself had relaxed, each full shell's form was undone, with any missing O put back in the best of up to 25 holes. A form one hop away wasn't, and may include such a gain. It's the end of one of the lowest few hops, and others may end lower. A metal counts as bonded to O and to H within 2.65 and 2.45 Å for In and 2.75 and 2.45 Å for Hf. A bond to O is broken or made if it passes that by 0.15 Å on both sides. Coordinates are in Å from the O, the vacant site, the H or the middle of two H.", "film's_making": "The film is modelled by 6 cubic and periodic cells of 155 atoms, with no surface and no hydrogen of their own. They're fully oxidised (In at +3, Hf at +4), so no cation dopes them, and they have no carriers. A learned potential cooled each from a melt, at 30 K/ps from 1,900 to 700 K, at no pressure. Its cations began mixed at random, and cells so small can't show whether they would separate. 5 more of this film's cells were dropped for beginning to crystallise. r²SCAN relaxed the cells to zero pressure, though a cube keeps a shear stress, mostly of 1 to 2 GPa, and aged them: it put a vacancy (neutral, and +2) or a proton at each O, or a hydride beside each metal atom, relaxed, undid that and relaxed again, and kept forms that were over 0.04 eV lower with no O–O or metal–metal bond. A wider search can still find lower ones. A sputtered or ALD film isn't made so, and its structure may differ.", "known_errors": "A random sample of defects was repeated, across some tens of amorphous oxides of In or Sn with various other cations. At the same structures, 34 r²SCAN levels differed in VASP by 0.03 eV, and 70 formation energies by 0.05 (root mean squares; 2 and 4% of the gap). From each method's conduction edge, 136 levels lay on average 0.53 eV higher in r²SCAN than in the RPA with G₀W₀'s edge, and 0.38 higher in HSE06 (20 and 14% of G₀W₀'s gap). DD-PBE0's and HISS's differed from the RPA's by 2 and 4% of it (root mean squares), though their gaps are 19 and 23% wider. None of those was a one-electron level, or that of a hydroxyl's own search. The following tests are of the same methods in amorphous In–Ga–Zn oxides, and not in this film. At 34 sites r²SCAN's search was repeated with twice the effort and another seed. Of their 60 forms, 49 kept their energy within 0.05 eV. Seven came out lower, by up to 0.4 eV (about 30% of r²SCAN's gap), and four higher, by up to 0.75. Forms in five compositions were relaxed again in cells eight times as large, in r²SCAN at the lower cutoff and with no new search. Some bare vacancies then gave their electrons to the band, and fell by 0.4 to 1.5 eV (30% of r²SCAN's gap or more), so the small cell can hold forms that a film wouldn't. They were all three neutral ones whose filled level lay within 0.3 eV of the conduction edge, three of 13 from there to 0.7, and seven of nine at +1 within 0.6, but none of 13 deeper forms. With electrons kept at the defect, 39 levels moved by 0.05 eV (root mean square; 4% of that gap), and 81 formation energies by 0.06, but 20 others, in which more than five atoms move over 0.5 Å, by 0.18 (15%). Where the ionised vacancy barely stays at its site, how far it settles depends on the search. ", "lab_check": "Nothing that this method gives for defects in this film has been checked against measurements. Against six measured amorphous oxides with Sn or Mg, HSE06's gaps were on average 31% too narrow, and HISS's and DD-PBE0's 12 and 15% off (root mean squares). What follows is of the same method in oxides of In, Ga and Zn alone. We found no measured thermodynamic level or formation energy of this defect in an amorphous film, so those and their trends with composition are unchecked. In crystalline ZnO, each method makes the vacancy deep, with no stable +1 charge, as is observed. Its filled level's depth there was 32% (1.0 eV) less than its absorption peak's energy in HSE06, which misses our bar of 0.8 eV, and 9 to 11% less in DD-PBE0 and HISS. With no bar set, 53 neutral vacancies' filled levels in amorphous InGaZnO₄ were compared with the mean optical depths of states in two sorts of transistor, which were put down to vacancies only by comparison with DFT. On average HSE06's were 17 and 31% too shallow, DD-PBE0's 36 and 13% too deep, and HISS's within 15%. HSE06's gap of amorphous InGaZnO₄ is 21% under measured ones, and DD-PBE0's and HISS's are 8 to 9% over.", "cell": {"atoms": "In50 Hf10 O95", "side_Å": 12.53, "film's_density_g/cm³": 7.47}, "site": "cell 6, site 79 (In3Hf), an O that was chosen at random, apart from its cell's others", "that_O_in_the_perfect_film": {"its_metals_(and_how_many_O_each_has)": "Hf at 2.09 Å (6 O), In at 2.11 Å (6 O), In at 2.27 Å (6 O), In at 2.30 Å (6 O)", "Bader_charge_e": -1.33, "electron's_potential_energy_over_the_mean_at_O_eV": -0.3, "atoms_within_3.5_Å_xyz": "O 0.00 0.00 0.00; Hf 0.36 -0.62 -1.97; In 1.68 -0.83 0.98; In -1.62 0.84 1.35; In 0.88 2.13 -0.03; O 1.50 1.38 -1.88; O -1.27 1.91 -1.57; O 2.03 -1.62 -1.11; O -1.66 -0.70 -2.28; O 2.47 1.15 0.99; O -2.82 -0.75 0.11; O -0.75 2.64 1.06; O -1.32 -0.87 2.48; O 0.56 -2.70 1.09; In -1.76 -2.39 1.03; O -0.05 -2.67 -2.06; Hf -3.00 0.64 -1.61"}, "cell's_gap_eV": {"r²SCAN": 1.57, "HSE06": 2.51, "DD-PBE0": 3.14, "HISS": 3.43, "HSE06, relaxed": 2.55}, "calculated_static_permittivity_in_the_correction": 18.2, "charges": [{"charge": "+2", "starting_structures": "28, of which 5 went to another place or bonding", "film's_change": {"furthest_move": "O by 1.15 Å", "move_over_0.5_Å": "10 O, 1 Hf and 3 In", "bonds_broken": "10 In–O and 1 Hf–O", "bonds_made": "6 In–O and 3 Hf–O"}, "atoms_within_3.5_Å_xyz": "In 1.47 -0.86 0.92; O -0.51 -0.70 1.78; In 0.69 2.17 -0.05; O 1.94 1.13 1.28; O -2.19 -1.17 -0.76; O 1.45 1.18 -1.80; O -1.11 2.01 -1.37; O 1.92 -1.58 -1.01; In -1.66 1.06 2.03; Hf 1.00 -0.82 -2.73; O -0.86 2.71 1.18; In -1.68 -2.41 0.91; O -1.06 -0.13 -2.91; O 0.62 -2.88 1.05; Hf -2.64 0.57 -1.64; O -3.06 1.01 0.53; O -0.05 -2.61 -2.19", "formation_energy_eV": {"r²SCAN": 2.57, "HSE06": 2.69, "DD-PBE0": 3.26, "HISS": 3.81, "HSE06, relaxed": 2.78}, "of_which_the_images'_correction_in_r²SCAN_eV": 0.07, "a_lower_form_one_hop_away": {"hop": "the vacancy moves", "barrier_in_r²SCAN_eV": 0.41, "formation_energy_eV": {"r²SCAN": 1.78, "HSE06": 1.63, "DD-PBE0": 2.23, "HISS": 2.39, "HSE06, relaxed": 1.72}}}, {"charge": "+1", "starting_structures": "6, of which 6 gave electrons to the conduction band", "no_form": "r²SCAN found none here, and the hybrids weren't tried."}, {"charge": "0", "starting_structures": "39, of which 12 gave electrons to the conduction band", "trapped_electrons": {"of_the_highest_filled_level": "In with 4 O has 22% (and gains 0.72 e), In with 5 O has 8% (and gains 0.24 e)", "closest_of_those_metals": "In–In at 2.89 Å, against 3.23 in the perfect film"}, "film's_change": {"furthest_move": "Hf by 0.80 Å", "move_over_0.5_Å": "1 Hf and 1 O", "bonds_broken": "1 In–O", "bonds_made": "2 Hf–O"}, "atoms_within_3.5_Å_xyz": "In 1.45 -0.72 0.81; In 0.76 1.97 0.00; O 1.41 1.16 -1.88; In -1.70 1.05 1.78; O -1.21 1.93 -1.43; O -1.34 -0.62 -2.34; Hf 0.77 -0.92 -2.58; O 2.11 -1.69 -1.16; O 0.49 -2.74 1.05; O -1.41 -0.89 2.47; O 2.57 1.20 1.02; O -0.80 2.72 1.12; O -2.91 -0.92 -0.08; In -1.78 -2.40 0.97; Hf -2.84 0.56 -1.57; O -0.06 -2.78 -1.96", "trapped_electrons'_Kohn–Sham_level_eV": {"r²SCAN": -0.17, "HSE06": -0.53, "DD-PBE0": -1.12, "HISS": -0.88, "HSE06, relaxed": -0.7}, "formation_energy_eV": {"r²SCAN": 4.12, "HSE06": 4.06, "DD-PBE0": 4.06, "HISS": 4.75, "HSE06, relaxed": 4.06}}], "level_(+2/0)_from_the_conduction_edge_eV": {"r²SCAN": 0.78, "HSE06": 0.68, "DD-PBE0": 0.4, "HISS": 0.47, "HSE06, relaxed": 0.64}, "that_level_with_the_lower_forms_one_hop_away_eV": {"r²SCAN": 1.17, "HSE06": 1.21, "DD-PBE0": 0.91, "HISS": 1.18, "HSE06, relaxed": 1.17}, "stable_charge_at_the_conduction_edge,_before_any_hop": {"r²SCAN": "+2", "HSE06": "+2", "DD-PBE0": "+2", "HISS": "+2", "HSE06, relaxed": "+2"}, "those_methods_agree_on_it": true, "notes": ["At charge +2, the film doesn't go back once the defect is undone, but in r²SCAN stays 0.29 eV over where it began.", "At charge 0, in r²SCAN, the highest filled level lies over the conduction edge or within 0.3 eV of it, so in a larger cell the band may take its electrons.", "At charge 0, r²SCAN's search found a way under 0.2 eV high on which it gives electrons to the conduction band."], "note_on_the_runs": "A run of rough relaxations has up to four, with the time of all and the steps of the longest.", "run_times": ["rough r²SCAN relaxations of a search, in our DFT code, 39 runs (154 to 155 atoms): 72 to 2,523 s each on 4 vCPUs (AMD EPYC, Intel Xeon).", "relaxations with a learned potential, and not DFT, 2 runs (154 atoms): 6 to 8 s each on one shared H100.", "r²SCAN relaxation and single point, in our DFT code, 4 runs (154 to 155 atoms): 282 to 509 s each on 8 vCPUs (AMD EPYC, Intel Xeon).", "single points in HSE06, DD-PBE0, HISS, with the search for lower states, in our DFT code, 3 runs (154 to 155 atoms): 51 to 72 s each on one H100.", "HSE06 relaxation and single point, in our DFT code, 3 runs (154 to 155 atoms): 24 to 51 s each on one H100.", "the molecule O₂ in each method, in our DFT code (2 atoms): 53 s on one H200.", "r²SCAN force constants by finite differences, in our DFT code (155 atoms): 621 s on 8 vCPUs (Intel Xeon).", "single points in r²SCAN, HSE06, DD-PBE0, HISS, with the search for lower states, in our DFT code (155 atoms): 130 s on one H100.", "single points in HSE06, with the search for lower states, in our DFT code (155 atoms): 38 s on one H100."]}